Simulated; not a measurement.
{"formula": "Ni2Si", "space_group": "P6_3/mmc", "property": "thermal expansion", "method": {"name": "harmonic phonons by finite displacements in r²SCAN", "program": "Our DFT code for the forces and phonopy 4.13 for the interpolation, with our own scripts for the force constants and sums", "known_error": "In our tests of r²SCAN, 11 of 136 crystals with a measured structure had an imaginary mode, and in 7 crystals whose lowest mode was at 20i to 73i cm⁻¹, VASP's lay within 9 cm⁻¹ of it."}, "notes": ["The electrons are smeared by 0.15 eV, which weakens any anomaly that comes from the Fermi surface.", "In a metal an imaginary mode can depend on the functional: in our test on a compound without moments, one of about 70i cm⁻¹ in r²SCAN was a real 75 in PBEsol.", "The k-points can move a metal's low modes far: in our tests a denser mesh raised one by half in one metal, and made a large imaginary one real in another.", "The remaining notes are on the crystal's structure and ground state.", "A real form can lie above another if it is made at high pressure or temperature. DFT can also misrank two forms, as r²SCAN puts rutile above anatase, and hcp Co above bcc."], "caution": "Some of these results are doubtful; see the notes after them.", "structure": {"cell": {"a": 3.87, "c": 4.926}, "sites": [["Ni", "2a", 0, 0, 0], ["Ni", "2c", "1/3", "2/3", 0.25], ["Si", "2d", "1/3", "2/3", 0.75]], "relaxed_in": "r²SCAN", "starting_structure": "a calculated one from the Materials Project"}, "values": {"mean_linear_expansion_at_300_K_1e-6_per_K": null}, "ground_state": {"method": "r²SCAN", "program": "our DFT code", "energy_above_hull_meV_per_atom": 50, "magnetic_order": "none"}, "notes_on_the_results": {"notes": ["No expansion was calculated, since the quasi-harmonic approximation needs every phonon to be real.", "The imaginary modes weren't calculated again with more k-points, although too few can make one where the bands are steep.", "There are imaginary modes at 1 of the 4 wavevectors that were calculated. The lowest calculated mode is 71i cm⁻¹ at M. It has 86% of its kinetic energy on Ni and 14% on Si. Ni moves furthest. So the crystal, as calculated, would distort at 0 K, unless zero-point motion prevents it. Heat can make such a structure stable, which harmonic phonons can't show.", "The remaining notes are on the crystal's structure and ground state.", "The crystal lies 50 meV per atom above another structure of this formula, a measured one (COD 2310985) in space group Pnma."]}, "run_times": {"this_property": ["Our DFT code, r²SCAN single point (6 atoms, 1,920 k-points): 19 s on 4 vCPUs (AMD EPYC).", "Our DFT code, r²SCAN single point, 15 runs: from 21 s (6 atoms, 1,920 k-points) to 1.7 min (12 atoms, 960 k-points) on 16 vCPUs, summing to 10 min.", "phonopy, phonon spectrum and thermal properties from given force constants (6 atoms): 1 s on 4 vCPUs (AMD EPYC).", "phonopy, phonon density of states from given force constants (6 atoms): 1 s on 4 vCPUs (AMD EPYC).", "Together these used 2.7 vCPU-hours."]}}